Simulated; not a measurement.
{"formula": "La2Rh4ZnAs3", "space_group": "P-4m2", "property": "optical response and colour of a metal", "method": {"name": "r²SCAN", "program": "dft", "known_error": "In our tests on 21 metals, its reflectance near 633 nm missed the measured one by 4 percentage points in the median, but by 19 to 28 in copper, TiN and AuAl₂, and in an earlier test by 38 in VN."}, "notes": ["The spectrum is that of independent particles, without local fields or spin–orbit coupling. The free electrons' damping isn't calculated, but taken as 0.1 eV. The transitions between bands are smeared by 0.1 eV, and their lifetimes, which would smooth peaks and dips, are left out.", "A reflectance is a flat surface's at normal incidence, and the colour is that of its mirror reflection in daylight. They and ε are means over polarisations. The film is free-standing and has that mean ε, and the sunlight is AM1.5G. The sphere is far smaller than the wavelength, and a value for a range is a mean over photon energy.", "r²SCAN misplaces the f levels of La, so the transitions from or to them are unreliable.", "The lowest plasmon is taken as the first energy at which ε₁ rises through zero with an ε₂ under 2, or under 5 if that zero is sharp. The strongest peak of energy loss can lie far higher. Over 8 eV ε₁ often grazes zero, so the plasmon can be many eV wide, and another zero could have counted. Its energy hasn't been tested against measurement."], "structure": {"cell": {"a": 4.244, "c": 10.202}, "sites": [["La", "2g", 0, 0.5, 0.2541], ["Rh", "1a", 0, 0, 0], ["Rh", "1b", 0.5, 0.5, 0], ["Rh", "2g", 0, 0.5, 0.6267], ["Zn", "1c", 0.5, 0.5, 0.5], ["As", "1d", 0, 0, 0.5], ["As", "2g", 0, 0.5, 0.865]], "relaxed_in": "r²SCAN", "starting_structure": "a calculated one from the Alexandria database"}, "values": {"unscreened_plasma_energy_of_free_electrons_eV": 3.04, "least_unscreened_plasma_energy_over_polarisations_eV": 1.88, "polarisation_of_plasmon_and_onset": "across c", "lowest_plasmon_eV": 13.92, "interband_onset_eV": null, "reflectance_percent": {"450 nm": 49, "550 nm": 46, "633 nm": 50, "650 nm": 50}, "permittivity_at_633_nm": {"ε1": 2.6, "ε2": 17}, "interband_ε2": {"0.5 eV": 48, "0.75 eV": 32, "1 eV": 29, "1.25 eV": 25, "1.5 eV": 19, "2 eV": 17, "3 eV": 12, "5 eV": 7.8}, "colour_CIELAB": {"L*": 74, "a*": 4, "b*": -1, "C*": 4}, "sunlight_absorbed_by_an_opaque_piece_percent": 48, "daylight_through_a_10_nm_film_percent": 28, "width_of_hyperbolic_range_eV": 0.0, "absorption_of_a_small_sphere_in_water_um2_per_um3": {"400 to 700 nm": 16, "700 to 1350 nm": 5.9}, "mean_interband_ε2_from_800_to_2500_nm": 29}, "ground_state": {"method": "r²SCAN", "program": "dft", "energy_above_hull_meV_per_atom": 27, "magnetic_order": "none"}, "notes_on_the_results": {"notes": ["The free electrons' plasma energy is 3.04 eV (3.5 across c and 1.9 along c). The plasmon is given for light polarised across c, where the crystal conducts best. That polarisation's ε₁ first rises through zero at 0.84 eV, but with an ε₂ of 24 that is too damped to count as a plasmon. The lowest zero that is sharp, or has little loss, is the plasmon at 13.92 eV.", "For light polarised across c, the ε₂ of the transitions between bands is already over 1 at 0.3 eV, the lowest energy that is looked at, so no onset is given. A clear window, in which it stays under 1 just above the plasmon, is looked for only where the plasmon lies under 5 eV.", "At 633 nm, by axis, ε is 5.7 + 18i across c and −3.4 + 16i along c. Depending on the polarisation, it reflects 48% across c and 55% along c, a contrast of 7 points.", "The absorption of a small sphere of it in water has no strong, clear peak between 0.5 and 5 eV, but rises to 51 μm² per μm³ by 5 eV. The sphere's plasmon needs ε₁ near −3.5 and a small ε₂.", "From 0.94 eV to 2.15 eV, ε₁ is negative for one polarisation and positive for another, and that is the widest of several such stretches. But to count as hyperbolic it has to be larger in size than ε₂ in both, and no such range is 0.05 eV wide. Within that stretch it comes nearest at 1.44 eV, where ε is 4.7 + 17i across c and −5.9 + 26i along c."]}, "run_times": {"this_property": ["r²SCAN single point with independent-particle optics (10 atoms, 294 k-points, 147-point k-mesh for the optics, 174 bands, k·p interpolation between the k-points): 1.8 min on 4 vCPUs (AMD EPYC)."]}}